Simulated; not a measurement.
{"formula": "Ca2IrSn8", "space_group": "P4/mmm", "property": "Bader charges", "method": {"name": "r²SCAN, with Bader's analysis of the density", "program": "our DFT code", "known_error": "In our tests on over 100 crystals, our DFT code's and VASP's mean charges of an element differed by 0.01 e in the median, and by about 0.3 e at most, in perchlorates, where our DFT code's match a calculation with all the electrons."}, "notes": ["Sites are numbered by element in the order of the structure's list, and are given only where an element's atoms differ by 0.05 e or more.", "A Bader charge is not an oxidation state: in a salt it's usually smaller, and in an alloy it also counts how the atoms share the space.", "Our own script averages the atoms' charges, and gives any maximum of the density on a bond between two like atoms of a non-metal or metalloid to those atoms.", "Electrons between the atoms, as in an electride, count as an atom's unless the density has a maximum there.", "The values leave out spin–orbit coupling.", "The remaining notes are on the crystal's structure and ground state.", "r²SCAN puts grey tin, the reference for Sn, about 0.1 eV per atom too far below white tin, the metal (against the real difference in Mehl et al., arXiv:2010.07168). So a metal's formation energy can be about 0.1 eV too high for each Sn atom, as our fit to measured intermetallics also finds, with a wide scatter. That changes its energy above the hull only where elemental Sn is a competing phase."], "values": {"mean_charges_e": {"Ca": 1.34, "Ir": -1.26, "Sn": -0.18}, "charges_of_unlike_sites_e": {"Sn1": -0.43, "Sn2": -0.44, "Sn3": 0.08}, "mean_basin_volumes_Å3": {"Ca": 14.3, "Ir": 24.2, "Sn": 28.0}}, "structure": {"cell": {"a": 4.692, "c": 12.58}, "sites": [["Ca", "2g", 0, 0, 0.3069], ["Ir", "1a", 0, 0, 0], ["Sn", "2e", 0, 0.5, 0.5], ["Sn", "2h", 0.5, 0.5, 0.3044], ["Sn", "4i", 0, 0.5, 0.1209]], "relaxed_in": "r²SCAN", "starting_structure": "a calculated one from the Alexandria database"}, "ground_state": {"method": "r²SCAN", "program": "our DFT code", "energy_above_hull_meV_per_atom": 85, "magnetic_order": "none"}, "run_times": {"this_property": ["Our DFT code, r²SCAN single point with Bader charges (11 atoms, 324 k-points): 43 s on 4 vCPUs (Intel Xeon)."]}}